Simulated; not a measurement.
{"formula": "Pd3P2S8", "space_group": "P-3m1", "property": "each d shell's own U and V, and the gap and moments with them", "method": {"name": "linear response for U and V in r²SCAN, starting from the crystal as relaxed in r²SCAN+rVV10", "program": "dft", "settings": {"element": "Pd"}, "run_in": "r²SCAN+U+V", "as_run": ["The DFT code calculated U and V by linear response in r²SCAN, without spin and with no atom moved, and repeated that until they were self-consistent."], "by_quantity": ["band gap: r²SCAN with its own U and V"], "in_general": "U, the repulsion within a d shell, and V, that with the ligands' p shells, come from their occupations' response to shifted levels, self-consistently in r²SCAN, on the ground state's structure and magnetic order. A U belongs to its functional and orbitals, here the 2+ ions'. Gaps missed measured ones by 0.4 eV on average in chlorides, bromides and chalcogenides, and 1 in oxides. MnF₂'s is over 3 eV too narrow. The DFT code calculates the states, their responses and each U and V. Our own scripts take means, gaps and orbitals' shares from its outputs, and the middle of any V that it gives only as a range.", "caveats": ["U and V are calculated, but the orbitals on which they act were chosen here partly for giving gaps nearer to some measured ones, perhaps including this crystal's."]}, "notes": ["The DFT code calculated U and V by linear response in r²SCAN, without spin and with no atom moved, and repeated that until they were self-consistent."], "values": {"mean_U_by_linear_response_in_r²SCAN_in_eV": 7.12, "mean_V_to_the_ligands_by_linear_response_in_r²SCAN_in_eV": 0.47, "band_gap_by_r²SCAN+U+V_in_eV": 2.43, "band_gap_by_r²SCAN+U_with_its_own_U_and_no_V_in_eV": 2.28, "largest_moment_of_an_atom_by_r²SCAN+U+V_in_μB": 0}, "structure": {"cell": {"a": 6.882, "c": 7.242}, "sites": [["Pd", "3e", 0.5, 0, 0], ["P", "2d", "1/3", "2/3", 0.3333], ["S", "2d", "1/3", "2/3", 0.5972], ["S", "6i", 0.1794, 0.8206, 0.1872]], "relaxed_in": "r²SCAN+rVV10", "starting_structure": "a measured one from the Crystallography Open Database"}, "notes_on_the_results": {"notes": ["U: Pd 7.12 eV. V: Pd–S 0.47 eV at 2.35 Å.", "Raising the d levels of one Pd atom drives electrons out of its shell at 0.169 per eV with the potential held, and at 0.0781 once the other electrons have responded. U is roughly the difference of those two rates' reciprocals.", "Occupations of the natural d orbitals, out of 1: Pd, 8.96 electrons, 0.97 × 4, 0.59 of each spin.", "Band gap: U and V give 2.43 eV, the same U alone gives 2.28 eV, and plain r²SCAN gives 1.70 eV.", "Within 0.3 eV of the k-mesh's band edges, the valence band is 90% S p and 5% Pd d, and the conduction band 48% S p, 36% Pd d and 4% P p. Here d is counted on the 2+ ions' orbitals."]}, "run_times": {"this_calculation": ["r²SCAN+U+V self-consistent Hubbard parameters by DFPT with ground states and bands (13 atoms, 2×2×2 k-mesh, 9-point q-mesh): 3.2 min on 16 vCPUs (AMD EPYC)."]}}